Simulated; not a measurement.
{"formula": "Sr2RhTaO6", "space_group": "I4/m", "property": "electronic permittivity and Born charges", "method": {"name": "HSE06 perturbation theory, with the ions held, on the structure from r²SCAN", "program": "dft", "known_error": "In our tests of HSE06 on 19 crystals without moments, the electronic permittivity was typically 2% from the measured one, and at worst 35% too low."}, "notes": ["The indices and the reflectance, at normal incidence, hold well below the gap and above the vibrations, and the polarisability is by Clausius and Mossotti's relation. A single permittivity is a mean over directions, and the single index and the reflectance follow from the mean electronic permittivity. The principal indices are listed lowest first, and the birefringence is their spread.", "Tensors have x along a and y in the plane of a and b, and a Born tensor is that of the atom at its site's listed position, with a row for each direction of the field. An element's sites are numbered in the structure's order.", "The values leave out spin–orbit coupling.", "The remaining notes are on the crystal's structure and ground state.", "In our tests on compounds of Rh, Ir, Pd, Pt or Au with oxygen or a halogen, the gap in r²SCAN was typically 30 to 50% narrower than HSE06's, which may itself be too wide."], "caution": "Some of these results are doubtful; see the notes after them.", "structure": {"cell": {"a": 5.593, "c": 8.001}, "sites": [["Sr", "4d", 0, 0.5, 0.25], ["Rh", "2a", 0, 0, 0], ["Ta", "2b", 0, 0, 0.5], ["O", "4e", 0, 0, 0.2534], ["O", "8h", 0.2157, 0.2913, 0]], "relaxed_in": "r²SCAN", "starting_structure": "a calculated one, made by putting other elements into a structure from the Materials Project or the Crystallography Open Database and relaxing it with the learned potential PET-OMat"}, "values": {"electronic_permittivity": 4.97, "refractive_index": 2.23, "principal_refractive_indices": [2.229, 2.229, 2.234], "birefringence": 0.006, "reflectance_below_the_gap": 0.145, "electronic_polarisability_Å3_per_formula_unit": 17.0, "electronic_permittivity_tensor": [[4.97, 0, 0], [0, 4.97, 0], [0, 0, 4.99]], "born_charges_e": [{"site": "Sr", "mean": 2.59, "tensor": [[2.55, -0.02, 0], [0.02, 2.55, 0], [0, 0, 2.69]]}, {"site": "Rh", "mean": 2.92, "tensor": [[2.96, -0.03, 0], [0.03, 2.96, 0], [0, 0, 2.85]]}, {"site": "Ta", "mean": 7.82, "tensor": [[7.81, -0.63, 0], [0.63, 7.81, 0], [0, 0, 7.83]]}, {"site": "O1", "mean": -2.64, "tensor": [[-1.51, 0.02, 0], [-0.02, -1.51, 0], [0, 0, -4.89]]}, {"site": "O2", "mean": -2.66, "tensor": [[-3.41, -1.47, 0], [-1.8, -3.01, 0], [0, 0, -1.57]]}]}, "ground_state": {"method": "r²SCAN", "program": "dft", "energy_above_hull_meV_per_atom": 0, "magnetic_order": "none"}, "notes_on_the_results": {"notes": ["The structure's stability wasn't tested in HSE06. In r²SCAN a vibration at Γ is imaginary, at 38i cm⁻¹."]}, "run_times": {"this_property": ["HSE06 single point (10 atoms, 4×4×4 k-mesh): 13 s on 16 vCPUs (AMD EPYC).", "HSE06 DFPT permittivity and Born charges with their ground state (10 atoms, 4×4×4 k-mesh, further k-points of its own for the field's response): 52 s on 16 vCPUs (AMD EPYC).", "Together these used 17 vCPU-minutes."]}}